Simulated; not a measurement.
{"material": "amorphous Al₀.₈Er₀.₂O₁.₅ on Si", "family": "amorphous insulators on silicon, germanium and other cubic channels", "design": {"channel": "Si", "host": "Al", "guest": "Er", "share": 0.2, "nitrogen": 0}, "what": "band alignment of amorphous Al₀.₈Er₀.₂O₁.₅ and Si(001), as the mean of 10 stacks", "method": "A stack is periodic, with two abrupt interfaces on Si(001), and has no native oxide, interlayer or hydrogen. No fixed charge is added. The insulator has just enough extra anions to take the electrons of the faces' cut bonds. The insulator was melted and quenched between the faces by the learned potential PET-MAD, with every mass set to 25 u, under restraints that keep the channel whole, its back bonds free of anions, the anions apart and the film unpolarised. Then r²SCAN relaxed it for up to about eight steps at one k-point, with the channel's inner planes held, and lined up the two sides by the potentials at their atoms. The insulator's edges are medians over 6 cells of the glass alone, which PET-MAD quenched and r²SCAN relaxed. They are from PBE0 with 1/ε∞ of exact exchange, in one snapshot of PET-MAD's zero-point and 300 K vibrations. The channel's edges are HSE06's at r²SCAN's lattice, with the valence edge raised as spin–orbit coupling raises r²SCAN's. The code is our DFT code, but for the channel's lattice and spin–orbit shift and the glass's ε∞, which are VASP's. VASP is version 6.6.1, in our patched build r9 for the channel, and our patched build r10 for the permittivity. Stacks and cells of the glass are tested by their structures, with limits of our own, and those that fail are left out of the means. A stack fails if no chain of bonds leads through its insulator, if it holds a molecule of N₂, or if it partly crystallised. A cell of the glass fails for either of the last two reasons, and also counts as partly crystallised if neighbouring cations' bond-order vectors q₆ overlap by over 0.5 on average. One with a bond between two anions is also run in r²SCAN on 2×2×2 k-points, and fails unless it has a gap of at least 0.5 eV there. Any that fail several tests are counted under only one. The method's own check against measurements was made without these tests. In 1 of the 6 cells of the glass that count, the relaxation stopped with a force of over 0.1 eV/Å left. The largest is 0.16 eV/Å. PET-MAD gives forces in two ways, as the gradient of its energy and by a quicker direct prediction, which needn't agree with it. The glass alone was quenched with the gradient. The stacks, and the glasses in the method's own check against measurements, were quenched with the direct forces. On average, the middles of the stacks' films are 94% as dense as the glass. In 1 of the 10 stacks that count, the potential bends inside the channel as if that had lost electrons to the film. The optical permittivity is from r²SCAN in VASP.", "check_against_measurements": {"summary": "This method failed its check, against internal photoemission from one group on 12 channels and photoemission from seven groups on silicon. Between channels, a change in the insulator's conduction edge over the channel's valence edge was 0.68 eV off (root mean square), where 0.5 was allowed and predicting no change gives 0.70. A change of insulator was 0.69 eV off for electrons, against 0.64, and 0.87 for holes, against 0.92. Without silica, both were about twice as far off as predicting no change. Against internal photoemission, the conduction edges of insulators other than silica lay 0.5 eV too low on silicon, on average, and 0.5 eV too high on germanium. Barriers for holes were 0.7 eV too high on average, and Al₂O₃'s and HfO₂'s on silicon 0.9 to 2.3 eV too high. Nine of the alloy channels weren't compared, SiGe among them. The channel's gap, which the barrier for electrons subtracts, is unchecked, as are the density, the permittivity and the bonds.", "properties": {}}, "known_limit": "Where our DFT code holds a lanthanide's 4f shell in the core, it uses pslibrary's PAW files with an added f projector. That projector was set by agreement with VASP, so a repeat in VASP isn't wholly independent.", "caveats": ["The potential feels no long-range field, and it sets where the ions near the interface end up, and so the interface's dipole. Melting eight pairs again in r²SCAN moved their mean barriers by up to 0.7 eV, and the standard errors leave that out.", "A stack has a gap if r²SCAN gives it over 0.3 eV at its one k-point. The others are averaged in, and the mean is unsound if they are the majority.", "The learned potential treated Er as Y. DFT has Er with its 4f shell in the core, so the edges leave out any 4f levels.", "By our own rule, a cell is partly crystallised if its cations' strongest Bragg peak is over half a perfect crystal's. Glassy ones have 0.15 to 0.4 of it, and some lie between.", "The hybrid's gaps of these glasses can miss those of real films by about 2 eV either way. Silica's is 9.9 eV against a measured 8.9 (Afanas'ev and Stesmans, 2000)."], "why_null": "On silicon, melts by this potential put the conduction edges of Al₂O₃, AlN and ZrO₂ 0.9 to 1.7 eV below those from internal photoemission, so such melts' barriers are left null where the cations are mostly Al or mostly Zr.", "against_photoemission": "This very pair wasn't compared. In the check's Al₂O₃ on Si, the insulator's conduction edge over the channel's valence edge is 1.37 eV below the median of 4 series of measurements (whose values span 0.6 eV), and the barrier for holes is 1.87 eV above the median of 6 series of measurements (whose values span 1.0 eV). This design may miss by another amount.", "percent_of_stacks_with_a_gap": 100.0, "channel_gap_ev": 1.117, "values": {"electron_barrier_ev": null, "hole_barrier_ev": null, "insulator_gap_ev": 6.749, "density_g_cm3": 4.313, "optical_permittivity": 2.882}, "standard_errors_of_sampling": {"electron_barrier_ev": null, "hole_barrier_ev": null, "insulator_gap_ev": 0.101, "density_g_cm3": 0.037, "optical_permittivity": 0.018}, "standard_deviation_between_stacks_ev": 0.509, "with_the_glass_edges_from": {"r2scan": {"electron_barrier_ev": null, "hole_barrier_ev": null}, "hse06": {"electron_barrier_ev": null, "hole_barrier_ev": null}, "dielectric_dependent_pbe0_at_rest": {"electron_barrier_ev": null, "hole_barrier_ev": null}}, "tests_of_the_structures": {"stacks": {"calculated": 10, "passed": 10}, "cells_of_the_glass": {"calculated": 6, "passed": 6}}, "definitions": "The barrier for holes is the channel's valence edge less the insulator's, and that for electrons is the insulator's conduction edge less the channel's. By our own rule, the glass's valence edge passes over one filled level for every 20 anions, which in oxides usually puts it 0.2 to 0.7 eV under the highest, and with nitrogen can put it further. Its conduction edge passes over up to as many empty levels that are spread over fewer than ten atoms.", "run_times": ["r²SCAN and HSE06 on the channel's crystal in our DFT code (8 atoms): 26 s on 16 vCPUs (Intel Xeon).", "melt and quench of the insulator on the channel with PET-MAD, 10 runs (229 atoms): 986 to 1,434 s each on 16 vCPUs (AMD EPYC).", "r²SCAN relaxation of the stack in our DFT code, 10 runs (229 atoms): 98 to 187 s each on 16 vCPUs (AMD EPYC, Intel Xeon).", "melt, quench and vibrations of the glass with PET-MAD, on its energy's gradient, 6 runs (115 atoms): 2,101 to 4,535 s each on 4 vCPUs (AMD EPYC, Intel Xeon).", "r²SCAN relaxation of the glass in our DFT code, 6 runs (115 atoms): 203 to 601 s each on 16 vCPUs (AMD EPYC, Intel Xeon).", "levels of the glass in our DFT code, once with HSE06 and twice with dielectric-dependent PBE0, 6 runs (115 atoms): 159 to 315 s each on 16 vCPUs (AMD EPYC, Intel Xeon)."]}